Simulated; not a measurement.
{"formula": "KCr3S5", "space_group": "C2/m", "property": "magnetic ordering temperature, exchange couplings and magnons", "method": {"name": "r²SCAN fit to collinear orders' energies, with a classical Monte Carlo", "program": "The DFT code and UppASD 6.0.2", "known_error": "On insulators in our tests, it came within a quarter of the measured ordering temperature for 8 of 17, and was mostly too high."}, "notes": ["These values belong to the calculated collinear order, which may well not be the real one, and another order would have others.", "The couplings are from the energies of collinear orders, with the relaxed crystal held. 22 runs were made, in cells of up to 36 atoms. The k-meshes have 18 to 40 points. The order's distortion, which is averaged out of the structure, is left out of these runs too. It lowers the calculated order, so the model can understate that order's stability and its ordering temperature.", "The Curie–Weiss temperature is much rougher than an ordering temperature, and can have the wrong sign where couplings compete.", "A coupling's neighbours are the number of such pairs that an atom of its first site has, on average.", "With the same couplings, quantum spins S would have mean-field and Curie–Weiss temperatures (S + 1)/S times as large as these classical ones.", "For Cr, Mn, Fe and Ni, r²SCAN's couplings are about 1.2 to 2.2 times too strong (judging by Alaei et al., arXiv:2504.15764). Classical spins order too low, which partly hides that in the temperature.", "An element's sites are numbered as they come in the structure.", "The remaining notes are on the crystal's structure and ground state.", "r²SCAN can choose the wrong magnetic order, or give one to a crystal that really has none."], "caution": "Some of these results are doubtful; see the notes after them.", "values": {"neel_temperature_K": null, "mean_field_temperature_K": null, "curie_weiss_temperature_K": 44, "model_keeps_the_order": null, "magnon_bandwidth_meV": null, "mean_spins_with_what_they_induce_μB": {"Cr1": 3.0, "Cr2": 3.0, "Cr3": 3.0, "Cr4": 3.0}, "chief_couplings": [{"pair": "Cr3–Cr4", "distance_Å": 2.91, "neighbours": 1, "spins": "opposed", "J_meV": -35.2}, {"pair": "Cr3–Cr3", "distance_Å": 3.42, "neighbours": 2, "spins": "parallel", "J_meV": 8.9}, {"pair": "Cr3–Cr3", "distance_Å": 3.52, "neighbours": 2, "spins": "parallel", "J_meV": 14.9}, {"pair": "Cr2–Cr4", "distance_Å": 3.45, "neighbours": 4, "spins": "half opposed", "J_meV": -2.1}, {"pair": "Cr4–Cr4", "distance_Å": 3.52, "neighbours": 2, "spins": "parallel", "J_meV": 9.2}, {"pair": "Cr1–Cr4", "distance_Å": 3.61, "neighbours": 4, "spins": "parallel", "J_meV": 10.1}, {"pair": "Cr1–Cr3", "distance_Å": 5.86, "neighbours": 2, "spins": "opposed", "J_meV": 3.1}]}, "structure": {"cell": {"a": 19.297, "b": 3.523, "c": 12.169, "beta": 123.39}, "sites": [["K", "4i", 0.2463, 0, 0.327], ["Cr", "2a", 0, 0, 0], ["Cr", "2c", 0, 0, 0.5], ["Cr", "4i", 0.3368, 0, 0.1119], ["Cr", "4i", 0.4827, 0, 0.7273], ["S", "4i", 0.0737, 0, 0.8909], ["S", "4i", 0.0959, 0, 0.4234], ["S", "4i", 0.2433, 0, 0.8827], ["S", "4i", 0.4176, 0, 0.8455], ["S", "4i", 0.4251, 0, 0.3494]], "relaxed_in": "r²SCAN", "starting_structure": "a calculated one from the Materials Project"}, "ground_state": {"method": "r²SCAN", "program": "dft", "energy_above_hull_meV_per_atom": 0, "magnetic_order": "antiferromagnetic"}, "notes_on_the_results": {"notes": ["They are fitted to E = −Σ J e·e over pairs of unit vectors, so a positive J favours parallel spins. There are 16 couplings, out to 6.3 Å, which take in those of longer bonds. Of the couplings, 9 are too small to tell from none, and taken as none. The fit has no separate term for 3 bonds within that reach. The fit misses the energies by 1.3 meV per spin, where those energies span 50 meV per spin. With only 8 of the couplings it misses by 1.6, so the others may be standing in for something else, and the results are rough.", "All of one atom's couplings add up to: Cr1 +34.4, Cr2 0.00, Cr3 +79.7, Cr4 +73.9 meV. In such a sum each counts as positive where it favours this order. In the model, parallel spins lie 23 meV per spin above this order, with the structure held.", "Cooled in UppASD, the model ends in another collinear order, 1.4 meV per spin below this order. That gain is 4.6% of the cooled state's energy. In that state the Cr2–Cr4 pairs at 3.45 Å that are parallel in this order have a mean cosine of −1.00. The gain is under twice what the fit misses its own energies by, so it doesn't show which state is really lower.", "In a classical Monte Carlo (UppASD) the cooled state orders at 101 K, against 285 K in mean field. Since that state isn't the collinear order that was calculated, neither of its temperatures is given as a value.", "The remaining notes are on the crystal's structure and ground state.", "In its magnetic order, a distortion shifts atoms by up to 0.04 Å, which is averaged out in the structure that is given.", "Without a U, the gap in r²SCAN of a compound with moments on an open d shell can be several times too narrow."]}, "run_times": {"this_property": ["r²SCAN single point, 11 runs (36 atoms, spin-polarised): from 12 s to 26 s (both of those: 18 k-points) on 16 vCPUs (AMD EPYC), summing to 3.3 min.", "r²SCAN single point, 11 runs (18 atoms, 40 k-points, spin-polarised): 18 to 42 s each on 4 vCPUs (AMD EPYC), summing to 5.2 min.", "UppASD, classical Heisenberg Monte Carlo temperature scan with the model's ground state (12 spins and 36 couplings per cell, supercells of some thousands of spins): 55 s on 16 vCPUs (Intel Xeon).", "Together these used 88 vCPU-minutes."]}}